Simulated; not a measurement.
{"formula": "MnPd2F8", "space_group": "C2/c", "property": "altermagnetism and spin splitting", "method": {"name": "r²SCAN+U (U = 1.7 eV on Mn)", "program": "dft", "known_error": "Its classing of a given order agreed with a second analysis for all 137 antiferromagnets in our tests, so it is as sure as the calculated order and structure."}, "notes": ["The remaining notes are on the crystal's structure and ground state.", "r²SCAN+U can choose the wrong magnetic order, or give one to a crystal that really has none."], "caution": "The crystal's structure or ground state is in some doubt; see the notes after the results.", "structure": {"cell": {"a": 10.392, "b": 8.447, "c": 7.42, "beta": 110.6}, "sites": [["Mn", "4e", 0, 0.1664, 0.25], ["Pd", "8f", 0.134, 0.4924, 0.5857], ["F", "8f", 0.1215, 0.2728, 0.5069], ["F", "8f", 0.1297, 0.0135, 0.2912], ["F", "8f", 0.1377, 0.4158, 0.8404], ["F", "8f", 0.138, 0.2905, 0.1716]], "relaxed_in": "r²SCAN+U (U = 1.7 eV on Mn)", "starting_structure": "a calculated one from the Alexandria database"}, "values": {"is_altermagnet": false, "largest_spin_moment_within_a_sphere_μB": 3.28}, "ground_state": {"method": "r²SCAN+U", "program": "dft", "energy_above_hull_meV_per_atom": 113, "magnetic_order": "antiferromagnetic"}, "notes_on_the_results": {"notes": ["In the calculated order, spins are parallel out to 2.63 Å, and opposed in half of the Mn–Pd pairs at 3.60 Å and in half at 3.65 Å. The real crystal's pattern can be another.", "It isn't an altermagnet, since a translation takes one spin's atoms to the other's, which makes the two spins' bands the same at every k-point. None of the orders that were searched is one.", "The remaining notes are on the crystal's structure and ground state.", "In its magnetic order, a distortion shifts atoms by up to 0.02 Å, which is averaged out in the structure that is given.", "The crystal has moments on Pd, which has no U, and in our tests on such compounds the gap in r²SCAN+U was typically a third of HSE06's."]}}